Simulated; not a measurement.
{"formula": "CsLiN2H4S2O6", "space_group": "P-1", "property": "lattice thermal conductivity", "of": {"temperature_K": 600}, "method": {"name": "the phonons' Boltzmann equation with three-phonon, four-phonon and isotope scattering, and wave-like tunnelling between branches, on forces from r²SCAN", "program": "The DFT code, phono3py 4.13 and FourPhonon 1.3, with our own scripts for the force constants", "known_error": "In our tests near 300 K, some in PBEsol, crystals that were too anharmonic for this method or had imaginary modes came out at 0.3 to 4 times the measured value."}, "notes": ["An element's sites are numbered in the order in which the structure lists them.", "Wavevectors q are in the reciprocal axes of the conventional cell.", "The remaining notes are on the crystal's structure and ground state.", "The gap in r²SCAN is typically 20 to 30% too narrow, by our tests."], "caution": "Some of these results are doubtful; see the notes after them.", "structure": {"cell": {"a": 5.524, "b": 7.889, "c": 9.917, "alpha": 75.34, "beta": 76.34, "gamma": 87.4}, "sites": [["Cs", "2i", 0.1919, 0.2514, 0.0885], ["Li", "2i", 0.3537, 0.1123, 0.7092], ["N", "2i", 0.1352, 0.605, 0.3489], ["N", "2i", 0.1507, 0.8444, 0.5512], ["H", "2i", 0.0224, 0.4655, 0.6391], ["H", "2i", 0.1099, 0.7731, 0.4857], ["H", "2i", 0.1926, 0.9708, 0.4945], ["H", "2i", 0.2827, 0.5244, 0.3606], ["S", "2i", 0.1976, 0.7429, 0.1882], ["S", "2i", 0.3941, 0.7595, 0.6127], ["O", "2i", 0.0237, 0.1481, 0.8138], ["O", "2i", 0.2439, 0.6482, 0.0764], ["O", "2i", 0.3234, 0.5784, 0.6866], ["O", "2i", 0.3858, 0.2271, 0.507], ["O", "2i", 0.4173, 0.8417, 0.1849], ["O", "2i", 0.4265, 0.867, 0.708]], "relaxed_in": "r²SCAN", "starting_structure": "a measured one from the Crystallography Open Database"}, "values": {"conductivity_W_per_m_K": null}, "ground_state": {"method": "r²SCAN", "program": "dft", "energy_above_hull_meV_per_atom": 73, "magnetic_order": "none"}, "notes_on_the_results": {"notes": ["The conductivity isn't settled, since at 600 K the calculated widths of its phonons are on average 57.4% of their frequencies, counting none as over 100%, and we trust this perturbation theory only up to 8%. Without four-phonon scattering, whose calculated rates are unsure once they are so high, the mean width would be 10.3%. The fitted force constants give no imaginary phonon.", "The mesh of phonons is too coarse for it. The solution itself came to 2.30 W/(m K), as a mean over directions. That and the figures below may be far off, and count as no values. In our tests, crystals that were too anharmonic mostly came out at 0.4 to 0.9 times their measured conductivities, but CuI at 4 times. The force constants were fitted to the forces in 142 randomly displaced supercells, with Born charges found by perturbation theory with r²SCAN.", "By direction, the solution came to 2.25 W/(m K) along a, 2.80 along b and 1.84 along c, and its principal values are 1.81, 2.08 and 3.00. The lowest lies 14° from c. These values by direction aren't settled, since the mesh of phonons is too coarse for them.", "The heat capacity is 2.46 MJ/(m³ K). In displacements as large as classical thermal motion's, the cubic forces are 21% of the harmonic ones. The strongest bonds set that figure, which says little of a loosely held atom. Over all the modes, most of which carry little heat, the phonons' widths are on average 57.4% of their frequencies, and would be 10.3% without four-phonon scattering. Four-phonon collisions make 61% of the scattering of those that carry the heat.", "Half of the heat is carried by phonons below 32 cm⁻¹, and nine tenths below 430, in a spectrum that reaches 3487 and whose widest gap runs from 1611 to 3307. Half is carried by free paths of over 0.67 nm, in modes that hold 0.38% of the heat capacity. Half is carried by phonons that are faster than 1.5 km/s, and half by those that live longer than 0.41 ps. These medians follow whichever modes still carry the heat, so more scattering can raise them.", "By frequency, in steps of 200 cm⁻¹ from zero, the shares of the heat are 87, 2, 3, 1, 1 and 1%, with 5% above 1200. By branch, counted from the lowest at each wavevector, the first 6 carry 20, 20, 24, 1, 2 and 1%, and the other 90 together 32%.", "These are the 8 modes with the largest shares of the heat on this mesh of 175 wavevectors, each with its number of equivalent wavevectors, its frequency, speed and lifetime, and their joint share: branch 3 at q = (0, 1/5, 0), ×2, 29 cm⁻¹, 3.3 km/s, 0.99 ps, 7.7%; branch 3 at q = (0, 0, 1/5), ×2, 23 cm⁻¹, 3.3 km/s, 1.1 ps, 6.5%; branch 1 at q = (0, 0, 1/5), ×2, 11 cm⁻¹, 1.5 km/s, 4.7 ps, 5.7%; branch 3 at q = (0, 1/5, 1/5), ×2, 34 cm⁻¹, 3.1 km/s, 0.67 ps, 4.2%; branch 2 at q = (0, 0, 1/5), ×2, 15 cm⁻¹, 2.3 km/s, 1.4 ps, 4.0%; branch 2 at q = (1/7, 1/5, 1/5), ×2, 26 cm⁻¹, 2.0 km/s, 1.3 ps, 3.3%; branch 1 at q = (0, 1/5, 0), ×2, 12 cm⁻¹, 1.4 km/s, 2.1 ps, 2.8%; branch 3 at q = (1/7, 0, 0), ×2, 33 cm⁻¹, 2.9 km/s, 0.28 ps, 1.7%. The modes nearest Γ also stand for the longer waves that the mesh misses, so their shares, and those of the lowest frequencies, depend on the mesh. The four-phonon rates are sampled at random, so the lifetime and share of a mode that is scattered mostly that way can be far off.", "It would be 5% higher without four-phonon scattering, the same with one isotope of each element, and the same by relaxation times, which treat every collision as resisting the flow. Tunnelling between modes gives 99% of it, or 2.3 W/(m K), which is left out of the shares of the heat above. In grains of 100 nm, whose walls scatter every phonon, it is 2.30 W/(m K), or 100% as much. That includes 2.3 W/(m K) of tunnelling, which was calculated again with the walls' scattering added to the modes' widths. Of the heat in those grains, tunnelling aside, half is carried below 32 cm⁻¹ and nine tenths below 436, and the lowest three branches carry 64%. Tunnelling isn't calculated again for the mean values without four-phonon scattering and with one isotope of each element, but is held at 2.3 W/(m K).", "By the fitted force constants, the lowest optical mode at Γ is 42 cm⁻¹, with 46% of its kinetic energy on O (18% on O4 and 14% on O6) and 45% on Cs; and the lowest mode of the waves that double the cell, at q = (1/2, 0, 1/2), is 22 cm⁻¹, with 62% of its kinetic energy on O (24% on O3 and 17% on O4) and 22% on Cs. Under 40 cm⁻¹ the fit can be off by tens of cm⁻¹, and can hide a weak instability. A mode can be low because its atoms are heavy, so these shares needn't show which atom is held most loosely.", "At 600 K its phonons are strongly damped. Heat then also shifts their frequencies, which is left out, and can change the value by a third or more. The widths and the four-phonon share may be too high, and the conductivity too low, since the crystal has stiff bonds, with phonons up to 3487 cm⁻¹, and where such bonds swing, as in a molecular ion, this method can overstate four-phonon scattering. Hydrogen's zero-point motion is large, and its effect on the force constants is left out. In our test, r²SCAN gave LiH 1.5 times its measured conductivity, and NaH 3 times a pressed pellet's.", "In its harmonic spectrum, by frozen waves, a mode at Γ or on the zone's boundary is too soft, beside the calculation's noise, to be sure of its frequency or that it's real."]}, "run_times": {"this_property": ["Drawing of randomly displaced supercells: 9 s on 4 vCPUs (AMD EPYC).", "r²SCAN single point, 144 runs: from 5 s (96 atoms, 4 k-points) to 40 s (160 atoms, 4 k-points) on 16 vCPUs, summing to 39 min.", "r²SCAN single point, 2 runs (96 atoms, 2 k-points): 35 to 36 s each on 4 vCPUs (Intel Xeon).", "r²SCAN DFPT permittivity and Born charges with their ground state (32 atoms, 24 k-points, further k-points of its own for the field's response): 28 s on 16 vCPUs (AMD EPYC).", "phono3py and FourPhonon, phonon Boltzmann transport with three-phonon scattering and randomly sampled four-phonon processes, after a fit of force constants to given forces (32 atoms, 175 three-phonon q-points): 29 min on 32 vCPUs (AMD EPYC).", "Together these used 26 vCPU-hours."]}}